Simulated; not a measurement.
{"formula": "CaZnAsCl", "space_group": "R-3m", "property": "band gap", "method": {"name": "HSE06, without phonons or spin–orbit coupling, but for the values that name the coupling", "program": "dft", "known_error": "In our tests on 150 semiconductors to which it gave 1 to 4 eV, HSE06 missed the measured gap by 0.3 eV on average, and was up to about 1 eV too narrow in ionic ones."}, "notes": ["In our tests on 16 gaps under 4 eV, HSE06 with the coupling was 0.2 eV narrower than measured on average, and it can be 1 eV narrower in an ionic crystal.", "Coordinates of k are in the reciprocal axes of the conventional cell."], "values": {"band_gap_eV": 1.78, "gap_type": "direct", "valence_top_at": "Γ", "conduction_bottom_at": "Γ", "least_direct_gap_eV": 1.78, "band_gap_with_spin_orbit_eV": 1.7}, "structure": {"cell": {"a": 4.122, "c": 37.528}, "sites": [["Ca", "6c", 0, 0, 0.0934], ["Zn", "6c", 0, 0, 0.3093], ["As", "6c", 0, 0, 0.3781], ["Cl", "6c", 0, 0, 0.2038]], "relaxed_in": "r²SCAN+rVV10", "starting_structure": "a calculated one from the Alexandria database"}, "ground_state": {"method": "r²SCAN+rVV10", "program": "dft", "energy_above_hull_meV_per_atom": 17, "band_gap_eV": 1.33, "magnetic_order": "none"}, "notes_on_the_results": {"notes": ["The conduction bands are as low at the zone-boundary point k = (0, 0, 1.5), to within 0.01 eV.", "The gap with spin–orbit coupling is HSE06's, less the 0.08 eV that the coupling takes from the gap in r²SCAN on this structure."]}, "run_times": {"this_property": ["HSE06 single point with band energies (8 atoms, 100 k-points, bands at 2 k-points): 34 s on 16 vCPUs (Intel Xeon).", "r²SCAN single point, 2 runs (8 atoms): 7 s (64 k-points) and 9 s (256 k-points) on 4 vCPUs (Intel Xeon).", "r²SCAN single point with band energies, 2 runs (8 atoms, 64 k-points): 7 s (bands at 6 k-points) and 14 s (bands at 48 k-points) on 4 vCPUs (Intel Xeon).", "r²SCAN+SOC single point with band energies (8 atoms, 64 k-points, with a search for the band edges over many further k-points): 7 s on 16 vCPUs (AMD EPYC).", "Together these used 13 vCPU-minutes.", "Of these, the runs added for a study of the band edges with spin–orbit coupling (methods run: r²SCAN, r²SCAN+SOC) used 4.3 vCPU-minutes.", "A calculation may also rest on runs that weren't added for it."]}}